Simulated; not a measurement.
{"formula": "NiSb2O6", "space_group": "P4_2/mnm", "property": "surface energy and band edges", "of": {"face": "(1 0 0)", "termination": "3 O, with NiSb2 at 0.91 Å beneath it as cut"}, "method": {"name": "r²SCAN+U (U = 2.4 eV on Ni) on a slab, with HSE06 for the band edges that are marked so", "program": "dft", "known_error": "Magnets with a gap are untested, and on ten faces of other crystals ionisation energies were on average 0.8 eV too low in r²SCAN and 0.4 eV off in HSE06, and up to 1.7 and 1.1 too low. No slab in those tests had a U."}, "notes": ["The slab was started in the crystal's magnetic order, and no other was tried at the face.", "The band edges are the crystal's own, and leave out the face's states in the gap.", "The moments are sizes, for each element's outermost atoms, however deep those lie. Each is within a sphere whose radius is about 0.4 of its atom's shortest bond, so a change in that bond at the face changes the value by that alone.", "The cut breaks 9.3 Sb–O (1.99 Å) and 4.6 Ni–O (2.04 Å) bonds per nm², for the two new faces together.", "With a U, the d or f electrons at a face may have several states, and no other was sought.", "The slab is bare and stoichiometric. A learned potential (PET-OMat) chose its cut and starting positions, from which r²SCAN+U relaxed it, with its middle held. A reconstruction may have been missed.", "The values leave out spin–orbit coupling.", "The remaining notes are on the crystal's structure and ground state.", "In our tests on oxides of divalent Mn or Ni, the gap in r²SCAN with a U was mostly too narrow, by up to 1.8 eV.", "r²SCAN+U can choose the wrong magnetic order, or give one to a crystal that really has none."], "structure": {"cell": {"a": 4.661, "c": 9.256}, "sites": [["Ni", "2a", 0, 0, 0], ["Sb", "4e", 0, 0, 0.3323], ["O", "4f", 0.3097, 0.3097, 0], ["O", "8j", 0.302, 0.302, 0.3284]], "relaxed_in": "r²SCAN+U (U = 2.4 eV on Ni)", "starting_structure": "a calculated one from the Materials Project", "slab": {"atoms": 108, "thickness_A": 28.0, "surface_cell": {"a": 4.66, "b": 9.26, "gamma": 90.0}}}, "values": {"surface_energy_J_per_m2": 1.48, "ionisation_energy_eV": 8.63, "electron_affinity_eV": 6.69, "ionisation_energy_hse06_eV": 9.36, "electron_affinity_hse06_eV": 6.51, "gap_at_face_eV": 1.24, "filled_surface_states_above_valence_top_eV": 0.7, "tensile_surface_stress_averaged_over_directions_N_per_m": 1.5, "outer_atoms_move_out_from_slab_middle_A": {"O": 0.13}, "moment_within_spheres_of_topmost_atoms_μB": {"Ni": 1.7}, "their_moment_within_spheres_in_the_crystal_μB": {"Ni": 1.71}}, "ground_state": {"method": "r²SCAN+U", "program": "dft", "energy_above_hull_meV_per_atom": 0, "magnetic_order": "antiferromagnetic"}, "run_times": {"this_property": ["The learned potential PET-OMat, first guess at the structure, which DFT may not use (36 atoms): 9 s on 4 vCPUs (Intel Xeon).", "The learned potential PET-OMat, screening and relaxations of candidate slabs, 4 runs: from 63 s (at most 96 atoms, 1 face) to 9.2 min (at most 200 atoms, 8 faces) on 16 vCPUs, summing to 15 min.", "r²SCAN+U relaxation in a fixed cell, 6 runs (spin-polarised, cell with vacuum): from 79 s (72 atoms, 8 k-points, 5 steps) to 9.6 min (216 atoms, 6 k-points, 6 steps) on 16 vCPUs, summing to 19 min.", "r²SCAN+U single point, 12 runs (spin-polarised): from 16 s (36 atoms, 45 k-points) to 7.7 min (216 atoms, 12 k-points, cell with vacuum) on 16 vCPUs, summing to 25 min.", "r²SCAN+U single point with band energies, 4 runs (spin-polarised): from 16 s (36 atoms, 45 k-points, bands at 1 k-point) to 14 min (216 atoms, 12 k-points, bands at 12 k-points, cell with vacuum) on 16 vCPUs (AMD EPYC), summing to 23 min.", "HSE06 single point with band energies (36 atoms, 45 k-points, bands at 3 k-points, spin-polarised): 3.1 min on 32 vCPUs (Intel Xeon).", "HSE06 single point, 3 runs (spin-polarised, cell with vacuum): from 4.7 min (72 atoms, 6 k-points) to 30 min (144 atoms, 4 k-points) on 16 vCPUs, summing to 45 min.", "Together these used 35 vCPU-hours.", "These runs were for 3 cuts of its faces together."]}}